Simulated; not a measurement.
{"formula": "BaLu2F8", "space_group": "C2/m", "property": "spin–orbit splittings at the band edges", "method": {"name": "r²SCAN with spin–orbit coupling", "program": "dft", "known_error": "In our tests on 11 semiconductors with no atom heavier than tellurium, r²SCAN's split-off energies were typically 5% under the measured ones (in Carrier and Wei, arXiv:cond-mat/0403409), while its gaps are usually too narrow, and its spin splittings have had only one test against measurement (Sakano et al., arXiv:1205.3005)."}, "notes": ["The bands, and so the gap, were made self-consistent with spin–orbit coupling, with no atom moved.", "The crystal has an inversion, which with time reversal keeps every level twofold, so no band's spins are split.", "r²SCAN puts lutetium's filled 4f level too high, so it may form the valence top here or mix into it, where a real crystal's doesn't.", "Coordinates of k are in the reciprocal axes of the conventional cell.", "The remaining notes are on the crystal's structure and ground state.", "r²SCAN puts Lu's filled 4f levels above fluorine's 2p band, so a fluoride's gap can be too narrow in r²SCAN. In our tests two Lu fluorides' gaps lay 1.2 to 1.3 eV under those with Y in place of Lu, against 0.2 to 0.3 in HSE06.", "The gap of a halide in r²SCAN is typically 25 to 35% too narrow, by our tests."], "values": {"r²SCAN_gap_without_the_coupling_eV": 7.57, "r²SCAN_gap_with_the_coupling_eV": 7.11, "valence_top_at": "zone-boundary point k = (0, 1, 0)", "conduction_bottom_at": "Γ", "valence_spin_splitting_meV": 0, "valence_spin_splitting_coefficient_α_eV_Å": 0, "conduction_spin_splitting_meV": 0, "conduction_spin_splitting_coefficient_α_eV_Å": 0}, "structure": {"cell": {"a": 6.879, "b": 10.368, "c": 4.218, "beta": 99.39}, "sites": [["Ba", "2a", 0, 0, 0], ["Lu", "4h", 0, 0.3243, 0.5], ["F", "4g", 0, 0.2621, 0], ["F", "4i", 0.3949, 0, 0.2253], ["F", "8j", 0.1877, 0.1408, 0.5612]], "relaxed_in": "r²SCAN", "starting_structure": "a calculated one, made by putting other elements into a structure from the Materials Project or the Crystallography Open Database and relaxing it with the learned potential PET-OMat"}, "ground_state": {"method": "r²SCAN", "program": "dft", "energy_above_hull_meV_per_atom": 0, "magnetic_order": "none"}, "notes_on_the_results": {"notes": ["Without the coupling, neither edge is a threefold level that lies clear of the other bands, so no split-off energy is given."]}, "run_times": {"this_property": ["r²SCAN+SOC single point with band energies (11 atoms, 72 k-points, with a search for the band edges over many further k-points): 30 s on 16 vCPUs (Intel Xeon)."]}}